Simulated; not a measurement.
{"formula": "LaRh2Ga5", "space_group": "Immm", "property": "optical response and colour of a metal", "method": {"name": "r²SCAN", "program": "dft", "known_error": "In our tests on 21 metals, its reflectance near 633 nm missed the measured one by 4 percentage points in the median, but by 19 to 28 in copper, TiN and AuAl₂, and in an earlier test by 38 in VN."}, "notes": ["The spectrum is that of independent particles, without local fields or spin–orbit coupling. The free electrons' damping isn't calculated, but taken as 0.1 eV. The transitions between bands are smeared by 0.1 eV, and their lifetimes, which would smooth peaks and dips, are left out.", "A reflectance is a flat surface's at normal incidence, and the colour is that of its mirror reflection in daylight. They and ε are means over polarisations. The film is free-standing and has that mean ε, and the sunlight is AM1.5G. The sphere is far smaller than the wavelength, and a value for a range is a mean over photon energy.", "r²SCAN misplaces the f levels of La, so the transitions from or to them are unreliable.", "The lowest plasmon is taken as the first energy at which ε₁ rises through zero with an ε₂ under 2, or under 5 if that zero is sharp. The strongest peak of energy loss can lie far higher. Over 8 eV ε₁ often grazes zero, so the plasmon can be many eV wide, and another zero could have counted. Its energy hasn't been tested against measurement."], "structure": {"cell": {"a": 4.105, "b": 7.037, "c": 10.081}, "sites": [["La", "2a", 0, 0, 0], ["Rh", "4j", 0.5, 0, 0.2659], ["Ga", "2d", 0.5, 0, 0.5], ["Ga", "8l", 0, 0.1928, 0.3491]], "relaxed_in": "r²SCAN", "starting_structure": "a calculated one from the Alexandria database"}, "values": {"unscreened_plasma_energy_of_free_electrons_eV": 4.8, "least_unscreened_plasma_energy_over_polarisations_eV": 3.95, "polarisation_of_plasmon_and_onset": "along a", "lowest_plasmon_eV": 13.87, "interband_onset_eV": null, "reflectance_percent": {"450 nm": 48, "550 nm": 56, "633 nm": 56, "650 nm": 57}, "permittivity_at_633_nm": {"ε1": -3.0, "ε2": 18}, "interband_ε2": {"0.5 eV": 46, "0.75 eV": 36, "1 eV": 33, "1.25 eV": 28, "1.5 eV": 24, "2 eV": 18, "3 eV": 11, "5 eV": 7.9}, "plasmonic_quality_−ε1/ε2_at_633_nm": 0.17, "colour_CIELAB": {"L*": 79, "a*": -1, "b*": 8, "C*": 8}, "sunlight_absorbed_by_an_opaque_piece_percent": 40, "daylight_through_a_10_nm_film_percent": 27, "width_of_hyperbolic_range_eV": 0.0, "absorption_of_a_small_sphere_in_water_um2_per_um3": {"400 to 700 nm": 19, "700 to 1350 nm": 5.5}, "mean_interband_ε2_from_800_to_2500_nm": 32}, "ground_state": {"method": "r²SCAN", "program": "dft", "energy_above_hull_meV_per_atom": 44, "magnetic_order": "none"}, "notes_on_the_results": {"notes": ["The free electrons' plasma energy is 4.80 eV (5.3 along a, 3.9 along b and 5.0 along c). The plasmon is given for light polarised along a, where the crystal conducts best. That polarisation's ε₁ first rises through zero at 3.64 eV, but with an ε₂ of 9.8 that is too damped to count as a plasmon. The lowest zero that is sharp, or has little loss, is the plasmon at 13.87 eV.", "For light polarised along a, the ε₂ of the transitions between bands is already over 1 at 0.3 eV, the lowest energy that is looked at, so no onset is given. A clear window, in which it stays under 1 just above the plasmon, is looked for only where the plasmon lies under 5 eV.", "At 633 nm, by axis, ε is −3.2 + 15i along a, −7.6 + 19i along b and 1.8 + 20i along c. Depending on the polarisation, it reflects 54% along a, 62% along b and 53% along c, a contrast of 9 points.", "The absorption of a small sphere of it in water has no strong, clear peak between 0.5 and 5 eV, but rises to 62 μm² per μm³ by 5 eV. The sphere's plasmon needs ε₁ near −3.5 and a small ε₂.", "From 2.81 eV to 4.76 eV, ε₁ is negative for one polarisation and positive for another, and that is the widest of several such stretches. But to count as hyperbolic it has to be larger in size than ε₂ in both, and no such range is 0.05 eV wide. Within that stretch it comes nearest at 4.28 eV, where ε is −0.53 + 9.1i along a, −3.1 + 11i along b and 1.0 + 9.7i along c."]}, "run_times": {"this_property": ["r²SCAN single point with independent-particle optics (8 atoms, 432 k-points, 216-point k-mesh for the optics, 122 bands, k·p interpolation between the k-points): 69 s on 4 vCPUs (AMD EPYC)."]}}